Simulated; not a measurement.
{"formula": "Cu2SiSeS2", "space_group": "Imm2", "property": "spin–orbit splittings at the band edges", "method": {"name": "r²SCAN with spin–orbit coupling", "program": "dft", "known_error": "In our tests on 11 semiconductors with no atom heavier than tellurium, r²SCAN's split-off energies were typically 5% under the measured ones (in Carrier and Wei, arXiv:cond-mat/0403409), while its gaps are usually too narrow, and its spin splittings have had only one test against measurement (Sakano et al., arXiv:1205.3005)."}, "notes": ["The bands, and so the gap, were made self-consistent with spin–orbit coupling, with no atom moved.", "Coordinates of k are in the reciprocal axes of the conventional cell.", "The remaining notes are on the crystal's structure and ground state.", "r²SCAN puts Cu's and Ag's filled d levels too high, so such a compound's gap is typically 0.6 to 1.1 eV too narrow, and can close."], "caution": "Some of these results are doubtful; see the notes after them.", "structure": {"cell": {"a": 3.745, "b": 11.058, "c": 5.369}, "sites": [["Cu", "4d", 0, 0.3253, 0], ["Si", "2a", 0, 0, 0.0604], ["Se", "2b", 0, 0.5, 0.2856], ["S", "4d", 0, 0.1631, 0.2633]], "relaxed_in": "r²SCAN", "starting_structure": "a calculated one, made by putting other elements into a structure from the Materials Project or the Crystallography Open Database and relaxing it with the learned potential PET-OMat"}, "values": {"r²SCAN_gap_without_the_coupling_eV": 0.51, "r²SCAN_gap_with_the_coupling_eV": 0.5, "valence_top_at": "near k = (0, 0.94, 0)", "conduction_bottom_at": "near k = (0, 1, 0.22)", "valence_spin_splitting_meV": 2, "valence_spin_splitting_coefficient_α_eV_Å": 0.11, "conduction_spin_splitting_meV": 0}, "ground_state": {"method": "r²SCAN", "program": "dft", "energy_above_hull_meV_per_atom": 4, "magnetic_order": "none"}, "notes_on_the_results": {"notes": ["r²SCAN's gap with the coupling, 0.50 eV, is well under HSE06's with spin–orbit coupling, 1.26, which can make the spin splittings many times too large.", "Without the coupling, neither edge is a threefold level that lies clear of the other bands, so no split-off energy is given.", "Spins at the valence edge: the band's two branches lie 2.0 meV apart. The edge lies 0.036 Å⁻¹ from the zone-boundary point k = (0, 1, 0), where time reversal makes them meet, and under 1 meV higher than the band there. Near that point they part by 2αk, with a linear coefficient α of 0.11 eV Å along [1 0 0] and next to nothing across it. The spins keep mostly to one axis, along [0 1 0]. Their component along it makes up 94% of their squared length, with each direction of k weighted by its splitting squared.", "Spins at the conduction edge: the band's two branches lie within 1 meV of each other. The edge is a valley away from the k-points at which time reversal makes them meet, so it has no Rashba coefficient. Of such points the band comes nearest to the edge at the zone-boundary point k = (0, 1, 0), 68 meV higher, near which its branches part by 2αk, with α of 0.22 eV Å along [1 0 0] and next to nothing across it."]}, "run_times": {"this_property": ["r²SCAN+SOC single point with band energies (6 atoms, 128 k-points, with a search for the band edges): 40 s on 16 vCPUs (AMD EPYC)."]}}